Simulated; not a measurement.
{"formula": "GaTiI4", "space_group": "C2/m", "property": "band gap", "method": {"name": "HSE06, without phonons or spin–orbit coupling, but for the values that name the coupling", "program": "dft", "known_error": "In our tests on 44 magnetic insulators of 3d metals, HSE06 missed the measured gap, mostly an edge of absorption, by 0.7 eV on average, and was usually too wide."}, "notes": ["Whether the gap is direct is judged in the zone of the magnetic cell, which is twice as large as the crystal's primitive cell and folds its bands.", "HSE06 can hold up moments and open a false gap in a compound that is really a metal, as many with one d electron or a mixed valence are.", "That is with the moments along c, and is only an estimate, since a magnet's band edges may be other states in the two methods.", "The remaining notes are on the crystal's structure and ground state.", "r²SCAN+U+rVV10 can choose the wrong magnetic order, or give one to a crystal that really has none.", "A U can give moments to a compound with one d electron that really has none, as it does the metal SrVO₃, and VO₂, whose ions really pair."], "structure": {"cell": {"a": 15.06, "b": 4.205, "c": 7.666, "beta": 117.66}, "sites": [["Ga", "2a", 0, 0, 0], ["Ti", "2d", 0, 0.5, 0.5], ["I", "4i", 0.1217, 0, 0.7617], ["I", "4i", 0.3762, 0, 0.6766]], "relaxed_in": "r²SCAN+U+rVV10 (U = 1.4 eV on Ti)", "starting_structure": "a calculated one from the Alexandria database"}, "values": {"band_gap_eV": 0.79, "gap_type": "indirect", "least_direct_gap_eV": 1.07, "band_gap_with_spin_orbit_eV": 0.74, "sizes_of_the_largest_moments_within_atomic_spheres_μB": {"Ti": 0.97}}, "ground_state": {"method": "r²SCAN+U+rVV10", "program": "dft", "energy_above_hull_meV_per_atom": 51, "band_gap_eV": 0.3, "band_gap_with_spin_orbit_eV": 0.25, "magnetic_order": "antiferromagnetic"}, "notes_on_the_results": {"notes": ["The gap with spin–orbit coupling is HSE06's, less the 0.05 eV that the coupling takes from the gap in r²SCAN+U+rVV10 on this structure.", "The coupling changes the ground state's gap by at most a third, and on average narrows its direct gaps by under a third of the least one, so the bands are taken not to be inverted by it."]}, "run_times": {"this_property": ["HSE06 single point with band energies, 2 runs (12 atoms, 24 k-points, spin-polarised): 84 s (bands at 3 k-points) and 91 s (bands at 5 k-points) on 16 vCPUs.", "HSE06 single point with band energies (12 atoms, 24 k-points, bands at 3 k-points, spin-polarised): 61 s on 32 vCPUs (Intel Xeon).", "PBEsol+U single point, 2 runs (12 atoms, 12 k-points, spin-polarised): 16 to 24 s each on 4 vCPUs (Intel Xeon).", "PBEsol+U search for the lowest filling of the orbitals (12 atoms, 12 k-points, spin-polarised, light settings): 7.5 min on 4 vCPUs (Intel Xeon).", "Together these used 1.9 vCPU-hours."]}}